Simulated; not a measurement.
{"formula": "CuGaTe2", "space_group": "I-42d", "property": "the elastic constants, and the bulk, shear and Young's moduli", "method": {"name": "small strains, starting from the crystal as relaxed in BLYP", "program": "our DFT code", "run_in": "BLYP", "as_run": ["Our DFT code strained the relaxed crystal, in BLYP."], "in_general": "The cell is strained slightly along each independent direction, its atoms are relaxed, and the elastic constants are read from the stresses, in the ground state's own method and magnetic order. The moduli are Hill's means for a dense polycrystal at 0 K. They say how a perfect crystal gives at first, and nothing of when it yields or breaks. Our DFT code, VASP or ABINIT gives the forces and stresses, and our own scripts fit the constants to them. Outside our DFT code they also relax the atoms, and they correct VASP's stress for its cutoff."}, "notes": ["Our DFT code strained the relaxed crystal, in BLYP."], "values": {"bulk_modulus_in_GPa": 38, "shear_modulus_in_GPa": 22, "Young's_modulus_in_GPa": 56}, "structure": {"cell": {"a": 6.24, "c": 12.469}, "sites": [["Cu", "4a", 0, 0, 0], ["Ga", "4b", 0, 0, 0.5], ["Te", "8d", 0.238, 0.25, 0.125]], "relaxed_in": "BLYP", "starting_structure": "a calculated one from the Materials Project"}, "notes_on_the_results": {"notes": ["Elastic constants in GPa (atoms relaxed under strains of about 2%, x along a and y in the plane of a and b): C₁₁ = 57.6, C₁₂ = 28.0, C₁₃ = 27.6, C₃₃ = 57.1, C₄₄ = 29.4, C₆₆ = 29.6.", "A polycrystal, by Hill's mean: bulk modulus 37.6 GPa, shear modulus 22.4 GPa, Young's modulus 56.0 GPa, Poisson's ratio 0.25."]}, "run_times": {"this_calculation": ["Our DFT code, BLYP relaxation in a fixed cell for the elastic constants, 4 runs (8 atoms, 11×11×11 k-mesh): from 64 s (4 steps) to 2.6 min (5 steps) on 16 vCPUs, summing to 7.2 min."]}}